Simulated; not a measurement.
{"formula": "ScHfRhCu", "space_group": "F-43m", "property": "relaxed structure and formation energy", "method": {"name": "r²SCAN", "program": "dft", "known_error": "On alloys and other crystals with few anions or none in our tests, it missed measured formation enthalpies by 0.05 eV per atom and volumes by 1.5% on average. Its competing phases and elements may have used any of our builds. Put on one zero, their energies agreed within 0.13 meV per atom in nine of ten, but about one magnetic run in fifty ended in another state."}, "notes": ["A learned potential took the relaxation's first steps, and DFT finished it. No distortion of lower symmetry was looked for, except any that an order of spins or orbitals brings, so the crystal may be unstable against one.", "The values with spin–orbit coupling rest on a further run, with no atom moved. All the others leave it out.", "The hull is built from a list of measured and predicted phases of these elements, in the same method. Most of those were relaxed by a learned potential and then loosely by DFT, which in a few left the potential's cell as it was.", "In our tests the cohesive energies of 22 transition metals missed by 0.4 eV per atom on average, and a compound carries its elements' errors in proportion.", "The states at the Fermi level are averaged over about 0.1 eV.", "The formation energy is relative to hcp Sc (ferromagnetic in r²SCAN, unlike the real metal; the moments lower that metal by about 40 meV per Sc atom), hcp Hf, fcc Rh and fcc Cu.", "Our list of phases has no other structure of this formula, so none was compared."], "structure": {"cell": {"a": 6.469}, "sites": [["Sc", "4a", 0, 0, 0], ["Hf", "4b", 0.5, 0.5, 0.5], ["Rh", "4c", 0.25, 0.25, 0.25], ["Cu", "4d", 0.75, 0.75, 0.75]], "relaxed_in": "r²SCAN", "before_relaxation": {"source": "a calculated one from the Alexandria database", "space_group": "F-43m", "cell": {"a": 6.509}, "sites": [["Sc", "4a", 0, 0, 0], ["Hf", "4b", 0.5, 0.5, 0.5], ["Rh", "4c", 0.25, 0.25, 0.25], ["Cu", "4d", 0.75, 0.75, 0.75]]}}, "values": {"formation_energy_eV_per_atom": -0.576, "energy_above_hull_meV_per_atom": 50, "cohesive_energy_eV_per_atom": 5.51, "band_gap_eV": 0.0, "states_at_fermi_level_per_eV_per_atom": 0.64, "unenhanced_sommerfeld_coefficient_mJ_per_K2_per_mol_of_atoms": 1.52, "density_g_per_cm3": 9.57, "volume_Å3_per_atom": 16.92, "magnetic_order": "none", "formation_energy_with_spin_orbit_eV_per_atom": -0.578, "band_gap_with_spin_orbit_eV": 0.0, "states_at_fermi_level_with_spin_orbit_per_eV_per_atom": 0.66, "dimensions_of_bonding": 3, "is_polar": false, "nearest_neighbours_Å": {"Hf–Rh": 2.8, "Sc–Cu": 2.8, "Sc–Rh": 2.8}, "neighbours": {"Sc": "4 Rh at 2.80 Å, 4 Cu at 2.80 Å and 6 Hf at 3.23 Å", "Hf": "4 Rh at 2.80 Å, 4 Cu at 2.80 Å and 6 Sc at 3.23 Å", "Rh": "4 Sc at 2.80 Å, 4 Hf at 2.80 Å and 6 Cu at 3.23 Å", "Cu": "4 Sc at 2.80 Å, 4 Hf at 2.80 Å and 6 Rh at 3.23 Å"}, "lowest_mixture_of_other_formulas": [{"formula": "ScRh", "space_group": "Pm-3m", "share_of_atoms": 0.5, "formation_energy_eV_per_atom": -1.075, "structure_is_from": "the Materials Project"}, {"formula": "Hf7Cu10", "space_group": "Cmce", "share_of_atoms": 0.327, "formation_energy_eV_per_atom": -0.19, "structure_is_from": "the Materials Project"}, {"formula": "Hf2Cu", "space_group": "I4/mmm", "share_of_atoms": 0.173, "formation_energy_eV_per_atom": -0.153, "structure_is_from": "the Materials Project"}], "energy_above_that_mixture_meV_per_atom": 50}, "notes_on_the_results": {"notes": ["No lower state came from starting with parallel or opposed spins."]}, "run_times": {"relaxation_and_ground_state": ["The learned potential PET-MAD, first guess at the structure, which DFT may not use (4 atoms): 11 s on 4 vCPUs (AMD EPYC).", "r²SCAN single point, 7 runs: from 6 s (4 atoms, 5×5×5 k-mesh, spin-polarised) to 24 s (8 atoms, 256 k-points, spin-polarised, light settings) on 4 vCPUs (AMD EPYC), summing to 83 s.", "r²SCAN relaxation, 2 runs (4 atoms, 4 steps): 10 s (8×8×8 k-mesh) and 25 s (15×15×15 k-mesh) on 4 vCPUs (AMD EPYC).", "r²SCAN single point with band energies (4 atoms, 9×9×9 k-mesh, bands at 108 k-points): 12 s on 4 vCPUs (AMD EPYC).", "r²SCAN single point with density of states (4 atoms, 2,000 k-points): 10 s on 4 vCPUs (AMD EPYC).", "r²SCAN+SOC single point with density of states (4 atoms, 2,000 k-points): 16 s on 16 vCPUs (AMD EPYC).", "Together these used 14 vCPU-minutes."]}}